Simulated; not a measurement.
{"formula": "Ba2Si", "space_group": "Fm-3m", "property": "elastic stiffness", "method": {"name": "r²SCAN, from the stresses under strains of about 1% with the atoms relaxed, at 0 K", "program": "dft", "known_error": "In our tests of r²SCAN on semiconductors and insulators without moments, the bulk modulus was typically 6% from the measured one (167 crystals), and the shear modulus 4%, mostly too high (57). The strained cells have tetrahedra with Blöchl's correction."}, "notes": ["The constants are the independent ones, in Voigt's notation.", "The first three moduli are a polycrystal's, as Hill's means of Reuss's and Voigt's bounds, and they give the sound speeds and the Debye temperature. The hydrostatic bulk modulus is a single crystal's, in the limit of zero pressure. The minimum conductivity is Cahill's estimate of what vibrations alone would carry in the same solid fully disordered, at high temperature, and isn't the crystal's.", "An elastically stable crystal can still have unstable vibrations."], "caution": "The crystal's structure or ground state is in some doubt; see the notes after the results.", "structure": {"cell": {"a": 7.991}, "sites": [["Ba", "8c", 0.25, 0.25, 0.25], ["Si", "4a", 0, 0, 0]], "relaxed_in": "r²SCAN", "starting_structure": "a calculated one from the Open Quantum Materials Database"}, "values": {"bulk_modulus_GPa": 22.5, "shear_modulus_GPa": 12.2, "young_modulus_GPa": 30.9, "poisson_ratio": 0.27, "elastically_stable": true, "elastic_constants_GPa": {"C11": 50.6, "C12": 8.5, "C44": 8.3}, "density_g_per_cm3": 3.94, "hydrostatic_bulk_modulus_GPa": 22.5, "bulk_modulus_bounds_GPa": [22.5, 22.5], "shear_modulus_bounds_GPa": [10.9, 13.4], "universal_anisotropy_index": 1.1, "bulk_over_shear_modulus": 1.85, "young_moduli_along_x_y_z_GPa": [48.2, 48.2, 48.2], "linear_compressibilities_along_x_y_z_per_TPa": [14.8, 14.8, 14.8], "longitudinal_sound_speed_km_per_s": 3.14, "transverse_sound_speed_km_per_s": 1.76, "mean_sound_speed_km_per_s": 1.96, "debye_temperature_K": 167, "minimum_lattice_thermal_conductivity_W_per_m_K": 0.3}, "ground_state": {"method": "r²SCAN", "program": "dft", "energy_above_hull_meV_per_atom": 32, "magnetic_order": "none"}, "notes_on_the_results": {"notes": ["The remaining notes are on the crystal's structure and ground state.", "The crystal lies 32 meV per atom above another structure of this formula, one from the Materials Project in space group Pnma.", "In r²SCAN, a gap as narrow as this crystal's is often half the real one, or less."]}, "run_times": {"this_property": ["r²SCAN relaxation in a fixed cell for the elastic constants, 2 runs (3 atoms, 13×13×13 k-mesh, 3 steps): 10 s each on 16 vCPUs (AMD EPYC)."]}}